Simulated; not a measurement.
{"formula": "Ba2SnGe", "space_group": "Amm2", "property": "Mössbauer parameters", "of": {"nucleus": "119Sn"}, "method": {"name": "r²SCAN", "program": "dft", "known_error": "In our tests its isomer shifts missed 27 measured ones by 0.12 mm/s on average, and its splittings were typically a quarter off, and too large for tin(II)."}, "notes": ["The parameters are for atoms at rest. Velocities are for the γ ray of 23.87 keV. The splitting has the sign of eQVzz, for the excited level's tabulated quadrupole moment Q of −132 mb (Stone, IAEA, INDC(NDS)-0833, 2021).", "The isomer shift is against CaSnO₃ or SnO₂, from the density at the nucleus by a straight line that is fitted to the measured shifts of 27 sites. How well it ranks similar crystals hasn't been tested.", "Spin–orbit coupling is left out, which can move the gradients at and beside Sn. In our tests it moved some heavy elements' by next to nothing, and Bi's in Bi₂Se₃ by over half."], "structure": {"cell": {"a": 4.515, "b": 5.252, "c": 12.342}, "sites": [["Ba", "2a", 0, 0, 0], ["Ba", "2b", 0.5, 0, 0.2725], ["Sn", "2a", 0, 0, 0.7005], ["Ge", "2b", 0.5, 0, 0.5632]], "relaxed_in": "r²SCAN", "starting_structure": "a calculated one from the Open Quantum Materials Database"}, "values": {"sites": {"Sn": {"isomer_shift_mm_per_s": 1.99, "quadrupole_splitting_mm_per_s": 1.81, "Vzz_1e21_V_per_m2": -20.1, "asymmetry": 0.73, "Vzz_axis": "along b"}}}, "ground_state": {"method": "r²SCAN", "program": "dft", "energy_above_hull_meV_per_atom": 17, "magnetic_order": "none"}, "notes_on_the_results": {"notes": ["By Löwdin's projections, Sn's valence shell holds 1.36 s and 2.87 p electrons, of which the p orbital along the axis of Vzz holds 1.14 electrons, and the two across it 0.86 each on average. These counts move charge from anions to cations, so they compare only between sites with like neighbours, and to about 0.03 electron. In our tests such counts followed large changes of a gradient, but not always those of about 10%. In a few test crystals an s electron was worth about +3.6 mm/s of shift, and a p electron −0.4."]}, "run_times": {"this_property": ["r²SCAN single point with electric field gradients, 2 runs (4 atoms): 15 s (2,688 k-points) and 34 s (6,804 k-points) on 16 vCPUs (AMD EPYC).", "r²SCAN single point (4 atoms, 1,408 k-points): 44 s on 4 vCPUs (AMD EPYC).", "Together these used 16 vCPU-minutes."]}}